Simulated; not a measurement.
{"formula": "RbKPtC2", "space_group": "P3m1", "property": "refractive index and optical absorption", "method": {"name": "r²SCAN with spin–orbit coupling, by independent particles, with the shift that would give HSE06's gap without the coupling, and without excitons, local fields or phonons", "program": "dft", "known_error": "In our tests it missed 15 measured gaps of compounds of Tl, Pb or Bi by 0.4 eV on average, mostly too low, and eight refractive indices were 4% too high."}, "notes": ["Each transition is smeared by 0.1 eV, which limits how well an onset is placed.", "The onsets share the error of HSE06's gap. In our tests on nine compounds of Pd, Pt or Ir without moments, none an oxide, fluoride or chloride, HSE06 missed the measured gap by 0.3 eV on average, either way.", "The remaining notes are on the crystal's structure and ground state.", "In an intermetallic compound, boride, carbide or silicide of a transition metal, the gap in r²SCAN can be too wide as well as too narrow.", "With spin–orbit coupling a gap in r²SCAN is usually too narrow, so it needn't be nearer the real one than the gap without."], "structure": {"cell": {"a": 5.277, "c": 5.204}, "sites": [["Rb", "1a", 0, 0, 0], ["K", "1b", "1/3", "2/3", 0.4418], ["Pt", "1c", "2/3", "1/3", 0.7029], ["C", "1c", "2/3", "1/3", 0.0816], ["C", "1c", "2/3", "1/3", 0.325]], "relaxed_in": "r²SCAN", "starting_structure": "a calculated one from the Open Quantum Materials Database"}, "values": {"refractive_index_at_long_wavelengths": 2.47, "electronic_permittivity": 6.66, "refractive_index_at_589_nm": 2.91, "refractive_index_at_589_nm_by_polarisation": {"across c": 2.06, "along c": 4.62}, "birefringence_at_long_wavelengths": 1.581, "birefringence_at_589_nm": 2.564, "abbe_number": null, "onset_of_direct_absorption_at_1_per_μm_eV": 1.43, "onset_above_band_gap_eV": 0.01, "onset_of_direct_absorption_at_10_per_μm_eV": 1.86, "direct_absorption_at_589_nm_per_μm": 18, "efficiency_of_an_ideal_solar_cell_0.5_μm_thick_by_direct_absorption_percent": 32.6}, "ground_state": {"method": "r²SCAN", "program": "dft", "energy_above_hull_meV_per_atom": 6, "magnetic_order": "none"}, "notes_on_the_results": {"notes": ["Every transition is moved up by 0.55 eV, which without the coupling would make the least direct gap 1.73 eV, as in HSE06. The coupling narrows r²SCAN's least direct gap by 0.31 eV, to 0.88 eV, which the shift makes 1.43 eV. It narrows r²SCAN's band gap by 0.29 eV, and the same change turns the 1.71 eV in HSE06 into 1.42 eV.", "Some polarisation reaches 1 per μm at 1.43 eV, and at 1.85 eV all of them do, a spread of 0.42 eV. By axis, it is first reached at 1.85 eV across c and 1.43 eV along c.", "Up to 8 eV, the mean ε₂, smoothed by 0.1 eV, has peaks of 10 at 2.6 eV, 4.0 at 4.5 eV and 2.7 at 6.6 eV.", "Light of 589 nm lies above the direct gap, so the index there is the real part of a complex one, which we haven't tested and which can change fast with the wavelength. The mean index doesn't rise from 656 nm to 486, where it is 2.95 and 2.89, so it has no Abbe number.", "The mean indices, the absorption, its onsets and the efficiency are from n and k averaged over the three principal polarisations, whose permittivities are the eigenvalues of the complex tensor. The electronic permittivity is the mean of those eigenvalues in the static limit, and so needn't be the mean index squared. At 589 nm the three polarisations have indices of 2.06, 2.06 and 4.62, and coefficients 4πk/λ of 1.7, 1.7 and 50 per μm. Where the polarisations differ much, a real film or powder can be far from their mean, depending on its grains' size and orientation.", "Sunlight (AM1.5G) offers 32.1 mA/cm² above the band gap of 1.42 eV, of which a film 500 nm thick on a mirror, with no reflection at its front, absorbs 31.6. With only the radiative loss of a perfect absorber with that gap, a film's efficiency would be 32.6%.", "Without the coupling, by the same functional and shift, absorption would reach 1 per μm at 1.73 eV, which is 0.02 eV above its band gap of 1.71 eV; the spread between polarisations would be 0.82 eV; at 589 nm the absorption would be 24 per μm and the index 2.86; a film's efficiency would be 28.1%."]}, "run_times": {"this_property": ["r²SCAN single point, 2 runs (5 atoms): 12 s (5×5×5 k-mesh) and 15 s (336 k-points) on 4 vCPUs (Intel Xeon).", "HSE06 single point with band energies (5 atoms, 5×5×5 k-mesh, bands at 8 k-points): 15 s on 16 vCPUs (AMD EPYC).", "r²SCAN+SOC single point with band energies (5 atoms, 5×5×5 k-mesh, with a search for the band edges over many further k-points): 12 s on 16 vCPUs (Intel Xeon).", "r²SCAN+SOC single point with independent-particle optics (5 atoms, 336 k-points, 21,504-point k-mesh for the optics, 102 bands): 3.8 min on 16 vCPUs (AMD EPYC).", "r²SCAN single point with independent-particle optics (5 atoms, 336 k-points, 21,504-point k-mesh for the optics, 51 bands): 45 s on 16 vCPUs (AMD EPYC).", "r²SCAN single point with independent-particle optics (5 atoms, 144 k-points, 51 bands, k·p interpolation between the k-points): 36 s on 4 vCPUs (Intel Xeon).", "Together these used 84 vCPU-minutes."]}}